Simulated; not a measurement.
{"material": "amorphous Hf₇₇Si₂₃ oxynitride with 25% N", "nominal_atomic_percent": {"Hf": 27.72, "N": 16.0, "O": 48.0, "Si": 8.28}, "how_its_cells_were_made": "The learned potential PET-MAD-S 1.6 cooled 6 melts of about 100 atoms (starting temperature 4300 to 4500 K) at 96 to 98 K/ps, with its pressure corrected to DFT's, to 45% of their starting temperature, and then to 300 K in a few ps. VASP, in r²SCAN+rVV10 without spin, then relaxed each glass's atoms and volume at 0 K. Springs kept the hot anions from pairing. So fast a quench leaves more disorder than a real glass has, and the composition may really crystallise or unmix.", "cell": "Number 6 of 6. One cell's values scatter about the glass's.", "atoms_in_the_cell": {"Hf": 27, "N": 16, "O": 48, "Si": 9}, "structure": {"method": "A learned potential's quench, last relaxed in r²SCAN+rVV10 by our DFT code.", "cubic_cell_side_angstrom": 10.803, "positions_angstrom": {"Hf": [[0.24, 1.56, 2.15], [4.89, 2.02, 9.75], [1.07, 4.7, 3.08], [6.57, 7.37, 0.59], [3.41, 5.43, 5.98], [4.42, 6.77, 3.2], [10.5, 7.42, 0.54], [5.86, 9.63, 8.69], [8.75, 10.25, 3.12], [1.39, 8.05, 3.12], [0.55, 10.29, 5.08], [4.45, 3.43, 2.33], [8.16, 3.45, 2.41], [6.12, 0.94, 6.46], [1.48, 5.48, 8.82], [2.45, 0.58, 7.77], [6.19, 4.62, 8.54], [2.94, 8.2, 10.38], [0.03, 6.66, 6.1], [3.6, 10.63, 3.8], [8.29, 8.85, 6.04], [3.11, 8.41, 6.62], [0.9, 3.4, 6.44], [6.58, 4.17, 5.15], [8.36, 6.98, 3.17], [0.29, 8.94, 8.42], [8.54, 10.02, 0.11]], "N": [[4.43, 5.36, 1.52], [4.83, 8.11, 7.86], [8.95, 1.67, 3.26], [1.46, 0.43, 3.5], [5.37, 2.15, 0.98], [10.61, 5.0, 7.54], [7.1, 10.14, 7.22], [1.99, 6.78, 7.08], [4.32, 7.33, 5.37], [4.52, 3.98, 9.67], [8.13, 5.22, 9.13], [9.83, 8.1, 7.21], [9.23, 10.68, 5.18], [8.64, 8.08, 1.33], [5.3, 5.39, 6.85], [6.63, 2.53, 8.68]], "O": [[0.98, 7.36, 9.59], [5.23, 0.06, 5.0], [6.37, 3.16, 3.29], [10.49, 9.17, 3.41], [4.98, 2.84, 5.94], [7.15, 10.69, 1.61], [10.13, 9.16, 10.1], [6.33, 7.15, 2.62], [3.15, 6.25, 10.03], [8.03, 4.94, 3.82], [0.06, 6.52, 2.38], [1.59, 3.94, 10.07], [7.73, 8.77, 4.0], [2.39, 6.25, 3.54], [10.33, 3.59, 2.36], [0.67, 1.67, 0.22], [0.39, 4.88, 5.0], [5.8, 6.08, 10.06], [4.53, 10.63, 2.09], [9.27, 2.92, 8.38], [7.15, 8.75, 10.0], [2.32, 3.43, 2.25], [9.42, 7.11, 4.82], [7.87, 4.51, 6.71], [4.81, 4.97, 4.2], [2.5, 9.42, 8.72], [7.9, 5.4, 1.18], [4.68, 8.19, 0.46], [3.87, 1.94, 3.76], [10.37, 2.22, 5.58], [5.47, 0.02, 10.39], [7.02, 7.32, 6.19], [2.87, 1.47, 9.66], [9.86, 0.02, 1.46], [3.34, 8.62, 3.22], [1.02, 2.1, 8.26], [2.5, 4.32, 7.45], [2.76, 10.25, 5.84], [7.59, 2.15, 5.57], [2.51, 1.87, 6.21], [0.65, 10.52, 7.23], [2.56, 3.85, 4.92], [1.26, 8.31, 5.17], [4.63, 0.55, 7.92], [10.21, 5.55, 10.69], [1.57, 8.34, 1.06], [8.43, 0.78, 9.76], [8.49, 3.21, 0.08]], "Si": [[9.01, 1.56, 4.97], [5.51, 7.11, 6.63], [8.16, 2.31, 9.39], [5.66, 0.47, 1.18], [8.73, 4.89, 10.65], [1.47, 2.38, 9.83], [9.02, 4.48, 7.87], [3.56, 2.57, 5.2], [4.4, 5.33, 10.65]]}}, "density": {"method": "The volume that VASP's r²SCAN+rVV10 gave after the learned potential's quench.", "known_error": "It was 4% from the measured density (root mean square) in 45 oxide glasses and dense films.", "g_per_cm3": 7.99}, "thermal_conductivity": {"method": "Calculated by the harmonic theory of Allen and Feldman, in r²SCAN+rVV10 without spin, by our plane-wave PAW DFT code. That relaxed the cell's atoms again at its volume, to 0.003 eV/Å, and found its force constants by perturbation theory, at 500 eV and Γ. They were interpolated to 4×4×4 wavevectors, with the long-ranged forces of the Born charges. A mode's diffusivity sums its couplings to the others by the heat flux, and we gave that sum's delta function a Gaussian's standard deviation of 1.2 meV, which is four spacings of the lower half of the modes. The modes have Bose–Einstein statistics, and the structure is frozen at every temperature. Anharmonicity, the long free paths of sound waves, any electrons' heat and a film's interfaces are left out.", "known_error": "It usually reads low, and it failed its check on films. For about 55 bulk oxide glasses at room temperature, it gave a median 0.8 of the measured value, and 0.65 to 1.1 for eight in ten. About a quarter of those were measured as diffusivities, which we multiplied by our own heat capacities. For 19 oxide and nitride films the median was 0.8 too, but that range was 0.5 to 1.6, and it predicted the changes between one laboratory's films no better than assuming none. In–Zn and In–Ga–Zn oxides read 0.45 to 0.75, and no oxide of Hf or Zr could be checked. Other temperatures are nearly unchecked, and the cold values can be much lower still, as Si₃N₄'s was at 100 K.", "at_300_k_w_per_m_k": 0.715, "along_x_y_and_z_at_300_k_w_per_m_k": [0.727, 0.708, 0.709], "by_temperature_w_per_m_k": {"100 K": 0.366, "150 K": 0.492, "200 K": 0.589, "250 K": 0.661, "300 K": 0.715, "400 K": 0.785, "500 K": 0.825, "600 K": 0.851}}, "dielectric_response": {"method": "Perturbation theory in r²SCAN+rVV10 by our DFT code, on a shifted 2×2×2 mesh, with the ions' part from the harmonic modes at Γ. One soft mode can dominate that part in a cell.", "known_error": "These weren't themselves checked against measurements. In 356 oxide cells both constants were a median 2% above those of a method in VASP, whose static constant erred by about 25% against measured oxides. That one was 1.6 to 1.8 times too high for five of nine films with much La or Zr, and only 0.4 to 0.6 of the four highest measured constants, those of Nb₂O₅, SrTa₂O₆, LaLuO₃ and a bismuth borate.", "electronic_dielectric_constant": 4.47, "static_dielectric_constant": 18.5, "mean_born_charges_e": {"Hf": 4.8, "N": -2.81, "O": -2.41, "Si": 3.46}}, "run_times": ["r²SCAN+rVV10 relaxation, perturbation theory with a field and Allen–Feldman sums in our DFT code (100 atoms): 740 s on 16 vCPUs (AMD EPYC)."]}